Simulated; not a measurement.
{"formula": "Hf3Zr2Fe2", "space_group": "C2/m", "property": "magnetic ground state among collinear orders", "method": {"name": "r²SCAN", "program": "dft", "known_error": "On metals of V to Ni other than oxides and halides in our tests, it told rightly whether a magnet has a net moment or is an antiferromagnet in 82 of 96, made strong magnets' net moments 14% too large on average, and gave moments to 13 of 22 that have no magnetic order. Its competing phases and elements may have used any of our builds. Put on one zero, their energies agreed within 0.13 meV per atom in nine of ten, but about one magnetic run in fifty ended in another state."}, "notes": ["The moments are spins alone, and a site's is that within a sphere whose radius is about 0.4 of its atom's shortest bond.", "A label such as Hf2 counts that element's sites, in the structure's order.", "The values with spin–orbit coupling rest on a further run, with no atom moved and the spins started along c. All the others leave it out.", "r²SCAN puts the magnetic metals Cr, Fe and Co too low in energy beside many of their compounds, so one that has been made can seem unstable, most of all where that element is among its competing phases.", "Plain r²SCAN's moments in the antiferromagnetic metals that we tested were about right where the measured ones are large, but 1 to 2 μB too high where those are about 2 μB or less. Plain r²SCAN also gives moments, small or large, to many metals that have no magnetic order."], "caution": "Some of these results are doubtful; see the notes after them.", "values": {"magnetic_order": "antiferromagnetic", "kind_of_order_is_decided_in_this_method": true, "net_moment_μB_per_formula_unit": 0.0, "site_moments_μB": {"Hf2": [0.05, -0.05], "Zr": [0.09, -0.09], "Fe": [1.14, -1.14]}, "with_spin_orbit": {"sizes_of_spin_moments_μB": {"Fe": 1.14}}, "without_it_on_the_same_k_points": {"sizes_of_spin_moments_μB": {"Fe": 1.14}}, "list_of_orders": [{"order": "the ground state's order (spins opposed in none of the Fe–Fe pairs at 3.27 Å, all at 4.20 Å, all at 4.26 Å and all at 5.11 Å)", "energy_meV_per_magnetic_atom": -21}, {"order": "spins opposed in none of the Fe–Fe pairs at 3.27 Å, all at 4.20 Å, all at 4.26 Å and none at 5.11 Å", "energy_meV_per_magnetic_atom": -18.0}, {"order": "spins opposed in none of the Fe–Fe pairs at 3.27 Å, none at 4.20 Å, all at 4.26 Å and none at 5.11 Å", "energy_meV_per_magnetic_atom": -13.0}, {"order": "spins opposed in none of the Fe–Fe pairs at 3.27 Å, none at 4.20 Å, all at 4.26 Å and all at 5.11 Å", "energy_meV_per_magnetic_atom": -12.1}, {"order": "parallel spins on Fe", "energy_meV_per_magnetic_atom": 0}, {"order": "spins opposed in all of the Fe–Fe pairs at 3.27 Å, all at 4.20 Å, half at 4.26 Å and half at 5.11 Å (0.7 μB on Fe)", "energy_meV_per_magnetic_atom": 34}]}, "structure": {"cell": {"a": 10.949, "b": 3.275, "c": 8.273, "beta": 115.11}, "sites": [["Hf", "2a", 0, 0, 0], ["Hf", "4i", 0.1163, 0, 0.4339], ["Zr", "4i", 0.3393, 0, 0.1834], ["Fe", "4i", 0.323, 0, 0.7614]], "relaxed_in": "r²SCAN", "starting_structure": "a calculated one from the Alexandria database"}, "ground_state": {"method": "r²SCAN", "program": "dft", "energy_above_hull_meV_per_atom": 95}, "notes_on_the_results": {"notes": ["By their coarse meshes of k-points, the list's energies can be several meV off.", "Spins are parallel out to 3.28 Å, and opposed in all of the Fe–Fe pairs at 4.20 Å and in all at 4.25 Å. The spins form alternating (001) layers, 3.6 to 3.9 Å apart.", "This is the lowest state found from 19 collinear starts. The list's distances and energies, per Fe, are from rougher runs with fewer k-points, on the structure relaxed from parallel spins. With the two compared states relaxed and with the full k-points, this state lies 22 meV per Fe below the state whose large Fe spins are parallel. The list leaves out further states, from −10.6 up."]}}